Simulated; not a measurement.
{"formula": "SrV3O7", "space_group": "Pnma", "property": "a calculation that gave no result", "of": {"calculation": "the vibrations' shifts with pressure"}, "method": {"name": "the vibrations' shifts with pressure, for the crystal as relaxed in r²SCAN+U (U = 1 eV on V)", "program": "dft"}, "notes": ["The remaining notes are on the crystal's structure and ground state.", "r²SCAN+U can choose the wrong magnetic order, or give one to a crystal that really has none.", "A U can give moments to a compound with one d electron that really has none, as it does the metal SrVO₃, and VO₂, whose ions really pair."], "structure": {"cell": {"a": 10.928, "b": 10.469, "c": 5.28}, "sites": [["Sr", "4c", 0.0726, 0.25, 0.2201], ["V", "4c", 0.2929, 0.25, 0.7257], ["V", "8d", 0.1897, 0.5178, 0.7308], ["O", "4c", 0.4414, 0.25, 0.7173], ["O", "8d", 0.0457, 0.5518, 0.7413], ["O", "8d", 0.2272, 0.1201, 0.4919], ["O", "8d", 0.2314, 0.1203, 0.9649]], "relaxed_in": "r²SCAN+U (U = 1 eV on V)", "starting_structure": "a calculated one from the Materials Project"}, "ground_state": {"method": "r²SCAN+U", "program": "dft", "energy_above_hull_meV_per_atom": 10, "magnetic_order": "antiferromagnetic"}, "notes_on_the_results": {"notes": ["No shifts with pressure are given, since the structure rearranges, with atoms moving by up to 0.12 Å."]}, "run_times": {"this_calculation": ["r²SCAN+U relaxation in a fixed cell, 6 runs (44 atoms, 72 k-points, spin-polarised): from 62 s (1 step) to 3.1 min (5 steps) on 16 vCPUs (AMD EPYC), summing to 13 min."]}}